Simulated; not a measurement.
{"formula": "Pt9Cu2In", "space_group": "P4/mmm", "property": "electric field gradients and quadrupole couplings", "method": {"name": "r²SCAN", "program": "dft", "known_error": "These runs use's own PAW data, which differ from the ground state's."}, "notes": ["The gradients are for atoms at rest. Vzz is the tensor's principal value of largest size. A coupling is the size of eQVzz/h, for the isotope's tabulated quadrupole moment Q (Stone, IAEA, INDC(NDS)-0833, 2021). A site's number counts its element's sites in the structure's order.", "Spin–orbit coupling is left out, which can move the gradients at and beside Pt and In. In our tests it moved some heavy elements' by next to nothing, and Bi's in Bi₂Se₃ by over half."], "caution": "Some of these results are doubtful; see the notes after them.", "values": {"sites": {"Pt1": {"Vzz_1e21_V_per_m2": -12.4, "asymmetry": 0.0, "Vzz_axis": "along c"}, "Pt2": {"Vzz_1e21_V_per_m2": -5.67, "asymmetry": 0.05, "Vzz_axis": "at right angles to c"}, "Pt3": {"Vzz_1e21_V_per_m2": -5.18, "asymmetry": 0.0, "Vzz_axis": "along c"}, "Pt4": {"Vzz_1e21_V_per_m2": -8.36, "asymmetry": 0.11, "Vzz_axis": "at right angles to c"}, "Cu": {"Vzz_1e21_V_per_m2": -0.24, "asymmetry": 0.0, "isotope": "63Cu", "quadrupole_coupling_size_MHz": 1.25, "highest_NQR_line_MHz": 0.626}, "In": {"Vzz_1e21_V_per_m2": 0.58, "asymmetry": 0.0, "isotope": "115In", "quadrupole_coupling_size_MHz": 10.8, "highest_NQR_line_MHz": 1.81}}}, "structure": {"cell": {"a": 3.926, "c": 11.694}, "sites": [["Pt", "1a", 0, 0, 0], ["Pt", "2e", 0, 0.5, 0.5], ["Pt", "2g", 0, 0, 0.3378], ["Pt", "4i", 0, 0.5, 0.1762], ["Cu", "2h", 0.5, 0.5, 0.3388], ["In", "1c", 0.5, 0.5, 0]], "relaxed_in": "r²SCAN", "starting_structure": "a calculated one from the Alexandria database"}, "ground_state": {"method": "r²SCAN", "program": "dft", "energy_above_hull_meV_per_atom": 18, "magnetic_order": "none"}, "notes_on_the_results": {"notes": ["At Pt2, a coarser mesh of k-points changes the gradient by 8%.", "At Pt3, a coarser mesh of k-points changes the gradient by 6%.", "By Löwdin's projections in the DFT code, Pt1's d orbitals hold 9.06 electrons, and dxy + dx²−y² − (dxz + dyz)/2 − dz² is +0.03, with z along the axis of Vzz; Pt2's d orbitals hold 9.00 electrons, and dxy + dx²−y² − (dxz + dyz)/2 − dz² is +0.09, with z along the axis of Vzz; Pt4's d orbitals hold 9.02 electrons, and dxy + dx²−y² − (dxz + dyz)/2 − dz² is +0.07, with z along the axis of Vzz. These counts move charge from anions to cations, so they compare only between sites with like neighbours, and to about 0.03 electron. A positive imbalance makes Vzz more positive, but uneven p orbitals, which aren't counted, often outweigh it.", "The gradient at Pt1, Pt2, Pt3 and Pt4 is what is left of large parts that cancel.", "At Cu and In, a coarser mesh of k-points may change the gradient by up to a quarter, or by 0.04 × 10²¹ V/m² where it is small.", "We haven't compared a gradient at Pt1, Pt2, Pt3 and Pt4 with measurement, so the known error doesn't cover it."]}, "run_times": {"this_property": ["r²SCAN single point with electric field gradients (12 atoms, 1,024 k-points): 40 s on 4 vCPUs (Intel Xeon).", "r²SCAN single point with electric field gradients on a coarser k-mesh as a check (12 atoms, 486 k-points): 44 s on 4 vCPUs (Intel Xeon).", "r²SCAN single point (12 atoms, 486 k-points): 62 s on 4 vCPUs (Intel Xeon).", "Together these used 9.7 vCPU-minutes."]}}